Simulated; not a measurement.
{"case": "B in place of Si at the interface of C54-TiSi₂(111) on Si(001)", "method": "The results below are calculated by density functional theory, and not measured. Each follows the name of its functional. The learned potential PET-MAD relaxed 310 starting structures. From its lowest, undistorted sites and displacements of the best, r²SCAN in our DFT code (PAW, 500 eV, Gaussian smearing of 0.1 eV) relaxed 34 to 0.02 eV/Å on a shifted 3×2 k-mesh, and gave the listed sites' values on 6×4. The slab has a dipole correction. Its two ends are held, at the distance that PET-MAD's relaxation or else the clean cell gave, unless r²SCAN's stress across it was over 0.3 GPa and so reset that. HSE06, also in our DFT code, ran on the whole cell at r²SCAN's structures. Its value is its difference from r²SCAN on 3×2, added to r²SCAN's. Taking that on 2×1 instead moves the energies and shifts that are given by up to 0.02 eV. For 3 of HSE06's sites our DFT code warned that a state with a gap or unpaired electrons might lie lower, which wasn't pursued. Band edges are the bulk crystal's in the same functional, placed in the cell by the potential at its atoms. For the lower density, only each region's lowest site, and any undistorted rival of a distorted one, were relaxed again by r²SCAN in a wider cell, with spin where they had it and values on 3×3. The meshes leave a change of under about 0.03 eV between the densities unresolved. A site has spin only where a moment is given. Nothing has spin–orbit coupling.", "check_against_measurements": "This method failed its check against measurements: r²SCAN missed 14 segregation and partition energies at silicides and germanides by 0.46 eV (root mean square), against 0.28 eV for guessing zero, though nearly all of those rest on one study each and about half weren't at equilibrium. Its shifts at the lowest site missed 22 measured changes in the effective barrier, mostly at unknown densities of dopant, by 0.26 eV, against 0.29 eV for guessing no change, and had the right sign for only 11 of the 15 that were 0.1 eV or more. No measurement tested the segregation energy from the semiconductor's interior, which site is lowest, the barriers themselves, or any value in HSE06 or at the lower density.", "numerical_checks": "In 24 cases at contacts, r²SCAN single points in VASP came within 0.08 eV of our DFT code's for one segregation energy each and any shift, and a finer k-mesh moved those by up to 0.04 eV. A longer search found no lower site for that energy but for a form of Se in Si that only a dense sheet can take. A slab thinner by a fifth moved four dopants' energies at one contact by up to 0.07 eV from the semiconductor's interior and 0.13 eV from the metal's.", "limits": "This is one ordered interface at 0 K, with one dopant atom in each cell. It has no steps, dislocations, vacancies, clusters or second phases, which can dominate a real sample, and nothing tests whether so much of the dopant would dissolve.", "interface": "Calculated figures here are r²SCAN's, unless another method is named. C54-TiSi₂ (space group Fddd, with a = 8.23, b = 4.78 and c = 8.52 Å before straining) is laid with its (111) face on Si(001), and its [1 0 −1] direction along the semiconductor's [1 1 0]. The semiconductor has r²SCAN's own lattice, and the contact is strained to fit it, by −2.5% along that direction and +1.2% across it, with a shear strain of 1.3%. That leaves it under a mean compression of 1.7 GPa, which a relaxed film lacks. That stress raises a dopant's energy inside the contact by about 0.05 eV for each 5 Å³ that it adds, and does the opposite for one that shrinks the crystal. This orientation was picked because it fits a small cell, and needn't be the one in which a real film grows. The Si ends in a plane of 6 Si, with 2 bonds between those atoms. The next plane has 1 Si, and the one over it 4 Ti and 3 Si. At the interface, 1 Si lies off the contact's own sites, and is counted with it. The bonds from the semiconductor to the contact, up to 1.2 times the sum of the covalent radii, are 19 Si–Ti of 2.52 to 3.12 Å and 5 Si–Si of 2.36 to 2.57 Å. The slab has 30 Å of the semiconductor under 16 Å of the contact. The contact's far face is held on the strained crystal's sites, and is bare. Hydrogen closes every bond of the semiconductor's far face. The learned potential PET-MAD searched over where each crystal ends and how the two lie, with single atoms of Ti and Si added or removed, and r²SCAN relaxed 10 of its lowest structures. The lowest of those was taken. Short anneals with that potential then found no lower arrangement of the same atoms. The search may have missed a lower structure, and kept only abrupt ones, so any mixing or further reaction of the two crystals is left out. The structure wasn't compared with a measured one.", "definitions": "The segregation energy is that of the cell with B on the lowest site found at the interface, less that with it on the lowest found in one side's interior, both in place of Si. It is negative where the dopant prefers the interface, which reaches from about 4.0 Å under the boundary to 3.9 Å over it. The boundary is the height at which Si, below, meets C54-TiSi₂. The energies in sites count from that lowest site at the interface. Every cell is neutral and has one dopant, so in an interior too the dopants form a sheet. Its carriers can pass to the other side, 1 to 2 nm away, so that reference isn't a bulk crystal's at a set Fermi level. The shift is the doped cell's barrier for electrons less the clean cell's, from the electrostatic potential at the deep atoms of each side, so that it includes any band bending in the first 1 to 2 nm. The barrier for holes changes by as much the other way. A barrier lies between the Fermi level and a band edge of bulk Si, and is negative where the Fermi level is in that band. B was also tried in place of Ti or as an interstitial, with DFT only where the potential put that near the lowest. Sites that replace different atoms are compared at the chemical potentials that the crystals Si and TiSi₂ set.", "warnings": ["Some of these results are doubtful; see the notes after them."], "dopant_density_in_1e14_per_cm2": 1.12, "segregation_energy_eV": {"from the interior of Si": {"r2SCAN": -1.24, "HSE06": -1.42}, "from the interior of C54-TiSi₂": {"r2SCAN": -1.9, "HSE06": -1.99}}, "electron_barrier_shift_eV": {"r2SCAN": 0.08, "HSE06": 0.09}, "lowest_site_at_the_interface": {"relaxed_in": "r2SCAN", "place": "the first atomic layer of Si", "sort": "in place of Si", "height_over_the_boundary_A": -1.0, "neighbours": "4 Si at 2.02 to 2.07 Å and 1 Ti at 2.39 Å", "replaces_atom": 142}, "partition_energy_eV": {"inside C54-TiSi₂ less inside Si": {"r2SCAN": 0.66, "HSE06": 0.58}}, "barriers_eV": {"r2SCAN": {"clean": {"for electrons": 0.34, "for holes": 0.44}, "doped": {"for electrons": 0.42, "for holes": 0.36}}, "HSE06": {"clean": {"for electrons": 0.49, "for holes": 0.66}, "doped": {"for electrons": 0.58, "for holes": 0.57}}}, "at_a_lower_density_in_r2SCAN": {"dopant_density_in_1e14_per_cm2": 0.56, "segregation_energy_eV": {"from the interior of Si": -1.06, "from the interior of C54-TiSi₂": -1.88}, "electron_barrier_shift_eV": 0.05, "neighbours_at_the_interface": "4 Si at 2.02 to 2.07 Å and 1 Ti at 2.42 Å"}, "over_all_sorts_of_site_in_r2SCAN": {"lowest_sort": {"at the interface": "in place of Si", "inside Si": "in place of Si", "inside C54-TiSi₂": "as an interstitial"}, "segregation_energy_eV": {"from the interior of Si": -1.24, "from the interior of C54-TiSi₂": -1.01}, "electron_barrier_shift_eV": 0.08}, "sites": [{"relaxed_in": "r2SCAN", "place": "the interior of Si", "sort": "in place of Si", "height_over_the_boundary_A": -14.2, "neighbours": "4 Si at 2.08 to 2.10 Å", "replaces_atom": 98, "counts_as_the_interface": false, "energy_eV": {"r2SCAN": 1.24, "HSE06": 1.42}, "raises_the_upper_ends_levels_against_the_lowers_by_eV": {"r2SCAN": -0.51}}, {"relaxed_in": "r2SCAN", "place": "the seventh atomic layer of Si", "sort": "in place of Si", "height_over_the_boundary_A": -8.8, "neighbours": "4 Si at 2.07 to 2.10 Å", "replaces_atom": 102, "counts_as_the_interface": false, "energy_eV": {"r2SCAN": 1.05}, "raises_the_upper_ends_levels_against_the_lowers_by_eV": {"r2SCAN": -0.48}}, {"relaxed_in": "r2SCAN", "place": "the third atomic layer of Si", "sort": "in place of Si", "height_over_the_boundary_A": -3.3, "neighbours": "4 Si at 2.05 to 2.09 Å", "replaces_atom": 148, "counts_as_the_interface": true, "energy_eV": {"r2SCAN": 0.57, "HSE06": 0.59}, "electron_barrier_shift_eV": {"r2SCAN": 0.3, "HSE06": 0.34}}, {"relaxed_in": "r2SCAN", "place": "the second atomic layer of Si", "sort": "in place of Si", "height_over_the_boundary_A": -2.1, "neighbours": "4 Si at 2.03 to 2.09 Å and 1 Ti at 2.96 Å", "replaces_atom": 137, "largest_move_of_another_atom_A": 0.7, "counts_as_the_interface": true, "energy_eV": {"r2SCAN": 0.51}, "electron_barrier_shift_eV": {"r2SCAN": 0.13}}, {"relaxed_in": "r2SCAN", "place": "the first atomic layer of Si", "sort": "in place of Si", "height_over_the_boundary_A": -1.0, "neighbours": "4 Si at 2.02 to 2.07 Å and 1 Ti at 2.39 Å", "replaces_atom": 142, "counts_as_the_interface": true, "energy_eV": {"r2SCAN": 0.0, "HSE06": 0.0}, "electron_barrier_shift_eV": {"r2SCAN": 0.08, "HSE06": 0.09}}, {"relaxed_in": "r2SCAN", "place": "the first atomic layer of Si", "sort": "in place of Si", "height_over_the_boundary_A": -0.7, "neighbours": "4 Si at 2.10 to 2.18 Å and 2 Ti at 2.52 to 2.62 Å", "replaces_atom": 138, "largest_move_of_another_atom_A": 0.7, "counts_as_the_interface": true, "energy_eV": {"r2SCAN": 0.57}, "electron_barrier_shift_eV": {"r2SCAN": 0.07}}, {"relaxed_in": "r2SCAN", "place": "the first atomic layer of C54-TiSi₂", "sort": "in place of Si", "height_over_the_boundary_A": 0.5, "neighbours": "3 Si at 1.95 to 2.13 Å and 3 Ti at 2.40 to 2.73 Å", "replaces_atom": 184, "moved_off_that_site_A": 0.9, "largest_move_of_another_atom_A": 0.8, "counts_as_the_interface": true, "energy_eV": {"r2SCAN": 0.49}, "electron_barrier_shift_eV": {"r2SCAN": -0.02}}, {"relaxed_in": "r2SCAN", "place": "the interior of C54-TiSi₂", "sort": "in place of Si", "height_over_the_boundary_A": 6.9, "neighbours": "3 Si at 2.27 to 2.59 Å and 5 Ti at 2.44 to 2.85 Å", "replaces_atom": 207, "counts_as_the_interface": false, "energy_eV": {"r2SCAN": 1.9, "HSE06": 1.99}}, {"relaxed_in": "r2SCAN", "place": "the interior of C54-TiSi₂", "sort": "in place of Si", "height_over_the_boundary_A": 7.0, "neighbours": "3 Si at 2.03 to 2.18 Å and 4 Ti at 2.37 to 2.63 Å", "replaces_atom": 207, "moved_off_that_site_A": 1.2, "counts_as_the_interface": false, "energy_eV": {"r2SCAN": 2.0}}, {"relaxed_in": "r2SCAN", "place": "the interior of C54-TiSi₂", "sort": "as an interstitial", "height_over_the_boundary_A": 10.8, "neighbours": "4 Si at 1.99 to 2.05 Å and 5 Ti at 2.45 to 2.89 Å", "counts_as_the_interface": false, "energy_eV": {"r2SCAN": 1.01}}], "change_in_an_electrons_potential_energy": {"about": "In r²SCAN, with the dopant on that lowest site: the median over the other atoms in slices of 4 Å, against the deep atoms of Si.", "height_over_the_boundary_A": [-30, -26, -22, -18, -14, -10, -6, -2, 2, 6, 10, 14], "eV": [0.0, 0.0, 0.0, 0.0, 0.0, 0.0, 0.01, 0.01, -0.08, -0.09, -0.08, -0.08]}, "structures": {"about": "Cartesian positions in Å, both relaxed in r²SCAN. The doped one has the lowest site at the interface, and began from PET-MAD's relaxed structure. Atoms count from 1.", "cell": [[7.6993, 0.0, 0.0], [0.0, 11.5489, 0.0], [0.0, 0.0, 60.6625]], "boundary_z": 38.3, "held_atoms": [1, 2, 9, 10, 17, 18, 25, 26, 33, 34, 41, 42, 49, 50, 51, 52, 53, 54, 55, 56, 57, 58, 59, 60, 203, 204, 205, 206, 219, 220, 221, 222, 235, 236, 237, 238, 251, 252, 253, 254], "clean": ["Si 1.613 9.619 7.873", "Si 1.961 11.544 9.159", "Si 3.881 7.694 10.517", "Si 3.844 9.618 11.877", "Si 5.769 5.768 13.237", "Si 5.772 7.693 14.598", "Si 7.697 3.843 15.958", "Si 7.697 5.767 17.319", "Si 1.613 1.920 7.873", "Si 1.961 3.844 9.159", "Si 3.881 11.543 10.518", "Si 3.844 1.919 11.877", "Si 5.769 9.618 13.237", "Si 5.772 11.542 14.598", "Si 7.697 7.692 15.958", "Si 7.697 9.617 17.319", "Si 1.613 5.769 7.873", "Si 1.961 7.694 9.159", "Si 3.881 3.844 10.517", "Si 3.844 5.769 11.877", "Si 5.769 1.918 13.237", "Si 5.772 3.843 14.597", "Si 7.697 11.542 15.958", "Si 7.697 1.918 17.319", "Si 5.462 9.619 7.874", "Si 5.810 11.544 9.159", "Si 0.032 7.694 10.517", "Si 7.694 9.618 11.877", "Si 1.920 5.768 13.237", "Si 1.922 7.693 14.597", "Si 3.847 3.843 15.957", "Si 3.847 5.767 17.319", "Si 5.462 1.920 7.873", "Si 5.811 3.844 9.159", "Si 0.032 11.543 10.517", "Si 7.694 1.919 11.877", "Si 1.920 9.618 13.237", "Si 1.922 11.542 14.597", "Si 3.847 7.692 15.958", "Si 3.847 9.617 17.319", "Si 5.462 5.769 7.874", "Si 5.810 7.694 9.159", "Si 0.032 3.844 10.517", "Si 7.694 5.769 11.877", "Si 1.920 1.918 13.237", "Si 1.922 3.843 14.597", "Si 3.847 11.542 15.958", "Si 3.847 1.918 17.318", "H 0.140 9.620 7.670", "H 2.180 9.618 6.500", "H 0.139 1.919 7.671", "H 2.179 1.920 6.500", "H 0.139 5.769 7.670", "H 2.180 5.769 6.500", "H 6.028 9.619 6.500", "H 3.989 9.619 7.672", "H 3.989 1.919 7.672", "H 6.028 1.919 6.500", "H 6.028 5.769 6.500", "H 3.989 5.769 7.673", "Si 1.922 1.918 18.679", "Si 1.922 3.842 20.042", "Si 3.847 11.541 21.400", "Si 3.848 1.915 22.763", "Si 5.773 9.617 24.120", "Si 5.771 11.537 25.488", "Si 7.699 7.697 26.848", "Si 7.698 9.619 28.219", "Si 1.932 5.773 29.555", "Si 1.918 7.683 30.941", "Si 3.842 3.825 32.275", "Si 1.922 5.766 18.680", "Si 1.922 7.691 20.041", "Si 3.847 3.842 21.404", "Si 3.848 5.766 22.766", "Si 5.772 1.914 24.126", "Si 5.774 3.837 25.489", "Si 7.696 11.537 26.847", "Si 0.001 1.908 28.211", "Si 1.924 9.614 29.587", "Si 1.938 11.531 30.966", "Si 3.855 7.686 32.285", "Si 1.922 9.616 18.680", "Si 1.923 11.542 20.039", "Si 3.847 7.690 21.402", "Si 3.847 9.617 22.761", "Si 5.773 5.765 24.128", "Si 5.775 7.696 25.483", "Si 0.002 3.836 26.849", "Si 0.001 5.767 28.201", "Si 1.923 1.901 29.579", "Si 1.928 3.847 30.904", "Si 3.872 0.005 32.345", "Si 5.771 1.918 18.679", "Si 5.771 3.842 20.041", "Si 7.696 11.542 21.398", "Si 7.696 1.914 22.763", "Si 1.921 9.619 24.119", "Si 1.923 11.538 25.488", "Si 3.843 7.698 26.831", "Si 3.843 9.607 28.213", "Si 5.761 5.772 29.539", "Si 5.775 7.672 30.925", "Si 7.695 3.896 32.238", "Si 5.772 5.767 18.680", "Si 5.772 7.691 20.041", "Si 7.696 3.840 21.403", "Si 7.696 5.765 22.763", "Si 1.922 1.913 24.123", "Si 1.921 3.838 25.482", "Si 3.847 11.536 26.853", "Si 3.846 1.913 28.212", "Si 5.768 9.608 29.574", "Si 5.761 11.537 30.927", "Si 7.689 7.646 32.308", "Si 5.771 9.616 18.679", "Si 5.771 11.542 20.038", "Si 7.696 7.691 21.402", "Si 7.696 9.619 22.759", "Si 1.921 5.765 24.123", "Si 1.918 7.695 25.477", "Si 3.844 3.836 26.844", "Si 3.842 5.775 28.182", "Si 5.775 1.917 29.570", "Si 5.760 3.863 30.905", "Si 7.678 11.518 32.282", "Si 3.830 5.750 33.620", "Si 5.869 1.981 35.017", "Si 5.734 3.862 36.501", "Si 0.124 11.241 37.838", "Si 3.899 9.591 33.672", "Si 5.705 5.711 35.012", "Si 5.696 7.583 36.441", "Si 7.649 4.513 37.838", "Si 3.860 1.950 33.712", "Si 5.806 9.567 35.093", "Si 5.909 0.021 36.325", "Si 0.091 7.155 37.721", "Si 0.005 5.739 33.724", "Si 1.812 1.990 34.929", "Si 1.864 3.818 36.444", "Si 3.823 0.622 37.142", "Si 7.676 9.575 33.644", "Si 1.980 5.737 35.074", "Si 1.965 7.712 36.377", "Si 3.824 2.926 37.617", "Si 7.666 1.963 33.528", "Si 1.930 9.582 34.946", "Si 1.792 0.007 36.178", "Si 3.771 7.650 37.939", "Ti 1.725 3.331 39.183", "Ti 4.665 9.131 40.071", "Si 3.154 7.198 40.528", "Si 3.262 5.378 38.974", "Si 2.482 4.306 41.379", "Ti 2.464 0.499 42.938", "Ti 5.565 6.344 43.834", "Si 4.046 4.374 44.209", "Si 4.740 5.311 41.680", "Si 3.982 2.467 42.602", "Ti 5.539 0.287 39.170", "Ti 0.909 6.141 40.026", "Si 6.990 4.340 40.477", "Si 7.066 2.334 39.066", "Si 6.293 1.379 41.383", "Ti 6.310 9.157 42.975", "Ti 1.717 3.456 43.843", "Si 0.180 1.515 44.238", "Si 0.859 2.430 41.706", "Si 0.127 11.156 42.688", "Ti 1.539 9.011 39.182", "Ti 4.736 3.364 40.068", "Si 3.208 1.419 40.447", "Si 3.116 11.001 39.068", "Si 2.390 10.050 41.391", "Ti 2.454 6.279 42.959", "Ti 5.562 0.557 43.862", "Si 4.027 10.153 44.234", "Si 4.690 11.066 41.708", "Si 3.981 8.251 42.633", "Ti 5.570 6.324 39.160", "Ti 0.888 0.459 40.163", "Si 7.080 10.033 40.670", "Si 6.706 9.175 38.554", "Si 6.286 7.250 41.322", "Ti 6.304 3.389 42.945", "Ti 1.711 9.206 43.854", "Si 0.184 7.255 44.225", "Si 0.868 8.129 41.669", "Si 0.132 5.358 42.611", "Si 3.283 1.521 45.115", "Ti 3.290 9.270 46.703", "Ti 6.403 3.544 47.595", "Si 4.872 1.588 47.964", "Si 5.558 2.528 45.438", "Si 4.819 11.232 46.355", "Si 4.126 10.286 48.872", "Ti 4.119 6.479 50.450", "Ti 7.243 0.750 51.350", "Si 5.714 10.343 51.711", "Si 6.411 11.287 49.181", "Si 5.654 8.439 50.104", "Si 4.971 7.536 52.580", "Ti 4.974 3.731 54.163", "Si 7.246 8.537 52.907", "Si 6.501 5.692 53.809", "Si 7.137 10.178 45.141", "Ti 7.141 6.381 46.703", "Ti 2.553 0.657 47.596", "Si 1.024 10.248 47.968", "Si 1.709 11.179 45.443", "Si 0.969 8.343 46.348", "Si 0.275 7.399 48.870", "Ti 0.271 3.592 50.449", "Ti 3.393 9.412 51.350", "Si 1.865 7.455 51.710", "Si 2.560 8.399 49.181", "Si 1.805 5.549 50.106", "Si 1.121 4.649 52.580", "Ti 1.124 0.843 54.163", "Si 3.396 5.649 52.907", "Si 2.651 2.805 53.809", "Si 3.284 7.298 45.125", "Ti 3.294 3.498 46.695", "Ti 6.403 9.315 47.602", "Si 4.873 7.357 47.967", "Si 5.558 8.289 45.449", "Si 4.818 5.463 46.340", "Si 4.127 4.511 48.867", "Ti 4.120 0.705 50.452", "Ti 7.243 6.523 51.352", "Si 5.715 4.566 51.711", "Si 6.410 5.513 49.181", "Si 5.655 2.664 50.102", "Si 4.971 1.762 52.580", "Ti 4.974 9.505 54.163", "Si 7.246 2.762 52.907", "Si 6.501 11.466 53.809", "Si 7.133 4.417 45.113", "Ti 7.140 0.613 46.700", "Ti 2.555 6.428 47.599", "Si 1.020 4.477 47.970", "Si 1.712 5.407 45.443", "Si 0.973 2.573 46.355", "Si 0.277 1.624 48.869", "Ti 0.271 9.368 50.449", "Ti 3.395 3.637 51.348", "Si 1.866 1.680 51.710", "Si 2.560 2.625 49.179", "Si 1.805 11.325 50.103", "Si 1.121 10.423 52.580", "Ti 1.124 6.618 54.163", "Si 3.396 11.424 52.907", "Si 2.651 8.579 53.809"], "doped": ["Si 1.613 9.619 7.949", "Si 1.961 11.544 9.235", "Si 3.880 7.701 10.596", "Si 3.841 9.627 11.958", "Si 5.766 5.783 13.320", "Si 5.766 7.709 14.683", "Si 7.690 3.866 16.045", "Si 7.688 5.791 17.409", "Si 1.613 1.920 7.949", "Si 1.961 3.844 9.235", "Si 3.881 11.550 10.596", "Si 3.841 1.928 11.958", "Si 5.766 9.632 13.320", "Si 5.766 11.559 14.683", "Si 7.690 7.715 16.046", "Si 7.688 9.641 17.409", "Si 1.613 5.769 7.949", "Si 1.961 7.694 9.234", "Si 3.881 3.851 10.596", "Si 3.841 5.778 11.957", "Si 5.766 1.933 13.320", "Si 5.766 3.860 14.683", "Si 7.690 11.565 16.046", "Si 7.688 1.943 17.408", "Si 5.462 9.619 7.949", "Si 5.810 11.544 9.235", "Si 0.031 7.701 10.596", "Si 7.691 9.627 11.958", "Si 1.916 5.783 13.320", "Si 1.916 7.709 14.683", "Si 3.841 3.866 16.045", "Si 3.838 5.791 17.410", "Si 5.462 1.920 7.949", "Si 5.811 3.844 9.235", "Si 0.031 11.550 10.596", "Si 7.691 1.928 11.958", "Si 1.916 9.632 13.320", "Si 1.916 11.559 14.683", "Si 3.841 7.715 16.046", "Si 3.838 9.641 17.409", "Si 5.462 5.769 7.950", "Si 5.810 7.694 9.235", "Si 0.031 3.851 10.596", "Si 7.691 5.778 11.957", "Si 1.916 1.933 13.320", "Si 1.916 3.860 14.683", "Si 3.840 11.564 16.046", "Si 3.838 1.943 17.408", "H 0.140 9.620 7.746", "H 2.180 9.619 6.576", "H 0.139 1.919 7.747", "H 2.179 1.920 6.576", "H 0.139 5.769 7.746", "H 2.180 5.769 6.576", "H 6.028 9.619 6.576", "H 3.989 9.619 7.748", "H 3.989 1.920 7.748", "H 6.028 1.920 6.576", "H 6.028 5.769 6.576", "H 3.989 5.769 7.748", "Si 1.913 1.949 18.771", "Si 1.911 3.873 20.137", "Si 3.835 11.581 21.496", "Si 3.833 1.955 22.863", "Si 5.757 9.664 24.219", "Si 5.753 11.583 25.592", "Si 7.682 7.754 26.942", "Si 7.680 9.670 28.322", "Si 1.900 5.841 29.657", "Si 1.880 7.737 31.062", "Si 3.817 3.936 32.348", "Si 1.913 5.796 18.773", "Si 1.911 7.723 20.135", "Si 3.836 3.879 21.500", "Si 3.834 5.806 22.862", "Si 5.756 1.959 24.229", "Si 5.755 3.887 25.591", "Si 7.678 11.589 26.953", "Si -0.020 1.966 28.314", "Si 1.900 9.666 29.697", "Si 1.915 11.593 31.062", "Si 3.819 7.753 32.398", "Si 1.913 9.647 18.772", "Si 1.911 11.575 20.134", "Si 3.835 7.729 21.498", "Si 3.833 9.658 22.857", "Si 5.758 5.811 24.227", "Si 5.757 7.744 25.582", "Si -0.018 3.893 26.951", "Si -0.021 5.831 28.297", "Si 1.901 1.964 29.681", "Si 1.896 3.917 31.000", "Si 3.850 0.071 32.430", "Si 5.763 1.948 18.771", "Si 5.761 3.873 20.136", "Si 7.685 11.581 21.496", "Si 7.683 1.955 22.866", "Si 1.908 9.666 24.220", "Si 1.908 11.585 25.593", "Si 3.829 7.750 26.939", "Si 3.826 9.657 28.327", "Si 5.756 5.846 29.657", "Si 5.761 7.743 31.062", "Si 7.680 3.945 32.365", "Si 5.763 5.797 18.773", "Si 5.761 7.724 20.135", "Si 7.685 3.878 21.501", "Si 7.683 5.805 22.862", "Si 1.909 1.960 24.228", "Si 1.908 3.889 25.588", "Si 3.830 11.586 26.963", "Si 3.829 1.968 28.319", "Si 5.755 9.664 29.687", "Si 5.751 11.596 31.035", "Si 7.669 7.719 32.468", "Si 5.763 9.647 18.772", "Si 5.761 11.575 20.133", "Si 7.685 7.729 21.499", "Si 7.683 9.659 22.858", "Si 1.908 5.811 24.224", "Si 1.906 7.743 25.579", "Si 3.830 3.894 26.955", "Si 3.829 5.834 28.302", "Si 5.756 1.980 29.680", "Si 5.754 3.932 31.012", "Si 7.668 11.584 32.398", "Si 3.787 5.827 33.750", "Si 5.812 2.065 35.058", "Si 5.592 3.845 36.652", "Si -0.009 11.810 37.632", "Si 3.843 9.664 33.772", "Si 5.655 5.733 35.160", "Si 5.686 7.664 36.510", "Si 7.619 4.441 37.861", "Si 3.849 2.053 33.734", "Si 5.751 9.647 35.171", "Si 5.572 0.134 36.343", "Si -0.029 7.482 37.871", "Si -0.039 5.779 33.860", "Si 1.879 2.079 35.023", "Si 1.960 3.873 36.586", "B 3.854 0.540 37.323", "Si 7.675 9.674 33.799", "Si 1.931 5.798 35.213", "Si 1.914 7.785 36.505", "Si 3.837 2.533 37.785", "Si 7.685 2.011 33.671", "Si 1.921 9.711 35.136", "Si 2.074 0.180 36.366", "Si 3.793 7.663 37.993", "Ti 1.735 3.302 39.178", "Ti 4.664 9.134 40.054", "Si 3.184 7.131 40.498", "Si 3.246 5.308 38.898", "Si 2.464 4.287 41.365", "Ti 2.450 0.480 42.936", "Ti 5.555 6.327 43.826", "Si 4.041 4.349 44.205", "Si 4.727 5.292 41.663", "Si 3.971 2.441 42.597", "Ti 5.421 0.398 39.121", "Ti 0.870 6.162 39.984", "Si 7.007 4.313 40.518", "Si 7.086 2.305 39.065", "Si 6.279 1.352 41.378", "Ti 6.297 9.114 42.982", "Ti 1.706 3.432 43.823", "Si 0.167 1.503 44.230", "Si 0.849 2.379 41.665", "Si 0.119 11.129 42.710", "Ti 1.658 8.955 39.210", "Ti 4.740 3.330 40.072", "Si 3.166 1.373 40.443", "Si 3.101 11.010 38.922", "Si 2.422 10.031 41.388", "Ti 2.454 6.244 42.954", "Ti 5.551 0.536 43.855", "Si 4.020 10.128 44.226", "Si 4.684 11.048 41.699", "Si 3.965 8.230 42.608", "Ti 5.578 6.174 39.131", "Ti 0.860 0.351 40.110", "Si 7.022 10.007 40.770", "Si 6.875 9.726 38.529", "Si 6.279 7.235 41.259", "Ti 6.301 3.364 42.931", "Ti 1.703 9.183 43.849", "Si 0.178 7.232 44.224", "Si 0.880 8.102 41.671", "Si 0.123 5.344 42.621", "Si 3.275 1.509 45.106", "Ti 3.285 9.251 46.697", "Ti 6.396 3.532 47.589", "Si 4.866 1.575 47.961", "Si 5.550 2.506 45.434", "Si 4.811 11.216 46.348", "Si 4.120 10.275 48.868", "Ti 4.118 6.470 50.450", "Ti 7.239 0.747 51.348", "Si 5.712 10.337 51.712", "Si 6.407 11.276 49.181", "Si 5.648 8.432 50.102", "Si 4.971 7.536 52.580", "Ti 4.974 3.731 54.163", "Si 7.246 8.537 52.907", "Si 6.501 5.692 53.809", "Si 7.126 10.150 45.145", "Ti 7.136 6.358 46.700", "Ti 2.546 0.643 47.591", "Si 1.017 10.236 47.967", "Si 1.705 11.163 45.434", "Si 0.961 8.326 46.350", "Si 0.269 7.389 48.867", "Ti 0.270 3.583 50.447", "Ti 3.391 9.407 51.349", "Si 1.864 7.450 51.710", "Si 2.556 8.386 49.181", "Si 1.800 5.544 50.103", "Si 1.121 4.649 52.580", "Ti 1.124 0.843 54.163", "Si 3.396 5.649 52.907", "Si 2.651 2.805 53.809", "Si 3.276 7.276 45.118", "Ti 3.291 3.481 46.695", "Ti 6.396 9.304 47.602", "Si 4.868 7.341 47.967", "Si 5.549 8.262 45.456", "Si 4.811 5.445 46.334", "Si 4.120 4.502 48.865", "Ti 4.117 0.698 50.451", "Ti 7.239 6.520 51.349", "Si 5.713 4.561 51.711", "Si 6.404 5.499 49.182", "Si 5.652 2.655 50.100", "Si 4.971 1.762 52.580", "Ti 4.974 9.505 54.163", "Si 7.246 2.762 52.907", "Si 6.501 11.466 53.809", "Si 7.123 4.397 45.103", "Ti 7.135 0.597 46.692", "Ti 2.546 6.415 47.593", "Si 1.016 4.460 47.967", "Si 1.708 5.378 45.439", "Si 0.968 2.560 46.348", "Si 0.271 1.615 48.862", "Ti 0.267 9.359 50.448", "Ti 3.391 3.632 51.347", "Si 1.864 1.674 51.711", "Si 2.557 2.614 49.178", "Si 1.800 11.318 50.102", "Si 1.121 10.423 52.580", "Ti 1.124 6.618 54.163", "Si 3.396 11.424 52.907", "Si 2.651 8.579 53.809"]}, "notes_on_the_results": {"warnings": ["In r²SCAN a site about halfway to the interior of Si differs from the like site there by −0.19 eV, so that reference depends on its depth or its neighbours.", "In r²SCAN the segregation energy from Si changes by +0.18 eV at the lower density, so the main value isn't a lone dopant's.", "Inside C54-TiSi₂, r²SCAN puts B 0.89 eV lower as an interstitial, so the main value from there isn't counted from its lowest site."]}, "run_times": ["r²SCAN relaxation in our DFT code, 43 runs (254 to 255 atoms): 331 to 958 s each on 16 vCPUs (AMD EPYC, Intel Xeon).", "search of the dopant's sites with the learned potential PET-MAD (254 atoms): 1,644 s on 16 vCPUs (AMD EPYC).", "r²SCAN single point in our DFT code, 15 runs (2 to 254 atoms): 3 to 870 s each on 16 vCPUs (AMD EPYC).", "r²SCAN single point in our DFT code, 14 runs (254 to 508 atoms): 368 to 801 s each on 32 vCPUs (AMD EPYC).", "HSE06 single point in our DFT code, 10 runs (254 atoms): 136 to 636 s each on 32 vCPUs (AMD EPYC).", "r²SCAN relaxation in our DFT code, 4 runs (508 atoms): 748 to 1,136 s each on 32 vCPUs (AMD EPYC).", "r²SCAN band edges of a bulk crystal in our DFT code, 2 runs (2 atoms): 5 s each on 16 vCPUs (AMD EPYC).", "HSE06 band edges of a bulk crystal in our DFT code (2 atoms): 7 s on 16 vCPUs (AMD EPYC)."]}